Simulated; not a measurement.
{"formula": "SrBi2Ta2O9", "space_group": "Cmc2_1", "property": "a calculation that gave no result", "of": {"calculation": "the study of a defect in HSE06", "settings": {"put": "Er", "on": "Bi"}}, "method": {"name": "the study of a defect in HSE06, for the crystal as relaxed in r²SCAN", "program": "VASP 6.6.1"}, "structure": {"cell": {"a": 25.136, "b": 5.553, "c": 5.558}, "sites": [["Sr", "4a", 0, 0.2479, 0], ["Bi", "8b", 0.1999, 0.2819, 0.0865], ["Ta", "8b", 0.0833, 0.2521, 0.4971], ["O", "4a", 0, 0.2068, 0.4828], ["O", "8b", 0.0675, 0.491, 0.7453], ["O", "8b", 0.0836, 0.0132, 0.2252], ["O", "8b", 0.1567, 0.317, 0.4772], ["O", "8b", 0.2502, 0.0203, 0.2954]], "relaxed_in": "r²SCAN", "starting_structure": "a measured one from the Crystallography Open Database"}, "ground_state": {"method": "r²SCAN", "program": "our DFT code", "energy_above_hull_meV_per_atom": 0, "magnetic_order": "none"}, "notes_on_the_results": {"notes": ["Not enough of the hybrid's runs finished soundly to give an energy.", "The remaining notes are on the crystal's structure and ground state.", "Without spin–orbit coupling, a wide gap in r²SCAN of an oxide of Bi is typically within about 10% of the measured edge of absorption."]}, "run_times": {"this_calculation": ["Our DFT code, r²SCAN single point (28 atoms, 36 k-points): 13 s on 4 vCPUs (AMD EPYC).", "Our DFT code, HSE06 single point (28 atoms, 36 k-points): 1.7 min on 16 vCPUs (AMD EPYC).", "Our DFT code, r²SCAN single point with band energies (28 atoms, 72 k-points, bands at 4 k-points): 10 s on 16 vCPUs (AMD EPYC).", "Our DFT code, r²SCAN DFPT Γ-point phonons, permittivity and Born charges with their ground state (28 atoms, 48 k-points, further k-points of its own for the field's response): 2.9 min on 16 vCPUs (AMD EPYC).", "pydefect, finite-size charge corrections, 29 runs: 2 to 9 s each on 4 vCPUs, summing to 87 s."]}}